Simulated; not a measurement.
{"formula": "ZnS", "space_group": "P6_3mc", "property": "Seebeck coefficient against doping and temperature", "of": {"carriers": "electrons"}, "method": {"name": "Boltzmann equation at a constant relaxation time, on HSE06's bands with spin–orbit coupling, as our own script fitted them to its levels and r²SCAN's", "program": "The DFT code and BoltzTraP2 26.3.1"}, "notes": ["BoltzTraP2 interpolated the bands from 54 k-points that symmetry leaves distinct, and misses further points near the edges by about 5 meV.", "Each mass is that of one parabolic band with as many electrons and the same conductivity or Seebeck coefficient.", "The values without an axis are for grains of all orientations side by side.", "While one sign of carrier conducts, the coefficient depends on how the relaxation time changes with energy, and not on its length. The second set of values has scattering in proportion to the density of states, which in doped crystals missed measurements by more, nearly always falling short, and sometimes had the wrong sign.", "The highest power factor is sought among the dopings of 10¹⁷ to 10²¹ per cm³ that give the coefficient the carriers' own sign, and leave the Fermi level within 0.5 eV of the gap.", "Doping only moves the Fermi level in the static crystal's bands, which is crude at 10²¹ per cm³. Phonon drag and polarons are left out, and whether the crystal can be so doped or so heated isn't calculated.", "The remaining notes are on the crystal's structure and ground state.", "The gap in r²SCAN is typically 20 to 30% too narrow, by our tests."], "caution": "Some of these results are doubtful; see the notes after them.", "structure": {"cell": {"a": 3.809, "c": 12.466}, "sites": [["Zn", "2a", 0, 0, 0], ["Zn", "2b", "1/3", "2/3", 0.2499], ["S", "2a", 0, 0, 0.1871], ["S", "2b", "1/3", "2/3", 0.4375]], "relaxed_in": "r²SCAN", "starting_structure": "a measured one from the Crystallography Open Database"}, "values": {"net_doping_per_cm3": [1e+18, 1e+19, 1e+20, 1e+21], "seebeck_coefficient_microvolt_per_K": {"300 K": [-290, -118, -32, null], "600 K": [-380, -192, -63, null], "900 K": [-434, -242, -91, null]}, "seebeck_coefficient_with_scattering_by_density_of_states_microvolt_per_K": {"300 K": [-242, -83, -14, null], "600 K": [-329, -146, -32, null], "900 K": [-380, -190, -50, null]}, "seebeck_coefficient_by_axis_microvolt_per_K": {"a": {"300 K": [-290, -118, -31, null], "600 K": [-380, -192, -61, null], "900 K": [-434, -242, -89, null]}, "c": {"300 K": [-290, -119, -32, null], "600 K": [-380, -192, -65, null], "900 K": [-435, -243, -95, null]}}, "conductivity_over_relaxation_time_1e18_per_ohm_m_s": {"300 K": [0.13, 1.3, 11, null], "600 K": [0.13, 1.3, 11, null], "900 K": [0.12, 1.2, 11, null]}, "conductivity_over_relaxation_time_by_axis_1e18_per_ohm_m_s": {"a": {"300 K": [0.13, 1.3, 11, null], "600 K": [0.13, 1.2, 10, null], "900 K": [0.12, 1.2, 10, null]}, "c": {"300 K": [0.14, 1.4, 11, null], "600 K": [0.13, 1.3, 11, null], "900 K": [0.13, 1.3, 11, null]}}, "fermi_level_above_the_conduction_band_bottom_eV": {"300 K": [-0.02, 0.07, 0.34, null], "600 K": [-0.1, 0.04, 0.33, null], "900 K": [-0.2, 0.0, 0.32, null]}, "conductivity_mass_in_electron_masses": {"300 K": [0.21, 0.22, 0.26, null], "600 K": [0.22, 0.22, 0.26, null], "900 K": [0.23, 0.23, 0.27, null]}, "seebeck_mass_in_electron_masses": {"300 K": [0.2, 0.21, 0.23, null], "600 K": [0.21, 0.21, 0.23, null], "900 K": [0.21, 0.21, 0.23, null]}, "highest_power_factor_over_relaxation_time_1e10_W_per_m_K2_s": {"300 K": 1.8, "600 K": 5.0, "900 K": 9.1}, "doping_at_that_power_factor_per_cm3": {"300 K": 8e+18, "600 K": 2e+19, "900 K": 5e+19}, "seebeck_coefficient_at_that_power_factor_microvolt_per_K": {"300 K": -130, "600 K": -135, "900 K": -132}, "gap_of_these_bands_eV": 3.38}, "ground_state": {"method": "r²SCAN", "program": "dft", "energy_above_hull_meV_per_atom": 0, "magnetic_order": "none"}, "notes_on_the_results": {"notes": ["The bands are r²SCAN's, corrected by a fit to HSE06's own levels at 41 k-points. Near the edges the fit misses a point that is left out of it by about 3 meV, on average.", "The bands have a gap of 3.38 eV, against a gap of 2.72 eV in r²SCAN with spin–orbit coupling.", "Within 0.3 eV of their bottom, the conduction bands have minima at Γ (one valley).", "A null Seebeck coefficient at one doping is where the Fermi level would lie over 0.5 eV beyond the gap, which wasn't calculated."], "on_the_method": {"known_error": "In our only tests with gaps over 1 eV in r²SCAN, on three oxides and TiCoSb, whose gaps reach 2.2 eV, it fell short of all 14 measured coefficients, typically by a third."}}, "run_times": {"this_property": ["r²SCAN+SOC single point with band energies, 2 runs (8 atoms, 72 k-points): 9 s (bands at 37 k-points) and 10 s (bands at 28 k-points) on 16 vCPUs (AMD EPYC).", "r²SCAN+SOC single point with band energies, 2 runs (8 atoms, 72 k-points): 16 s (bands at 10 k-points) and 17 s (bands at 16 k-points) on 4 vCPUs (AMD EPYC).", "Gaussian-process model of a hybrid's correction to the bands, 3 runs: 1 to 2 s each on 4 vCPUs (AMD EPYC), summing to 5 s.", "HSE06+SOC single point with band energies, 2 runs (8 atoms, 50 k-points, light settings): 78 s (bands at 13 k-points) and 1.7 min (bands at 18 k-points) on 16 vCPUs (AMD EPYC).", "BoltzTraP2, band interpolation and Boltzmann transport (8 atoms, 28 bands, 54 irreducible k-points): 8 s on 4 vCPUs (AMD EPYC).", "BoltzTraP2, band interpolation and search for valleys (8 atoms, 28 bands, 54 irreducible k-points): 4 s on 4 vCPUs (AMD EPYC).", "Together these used 56 vCPU-minutes."]}}